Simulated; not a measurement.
{"formula": "Na2CaZrSi2O7F2", "space_group": "P2_1/c", "property": "doping limits", "method": {"name": "r²SCAN supercells of the charged native defects, at one k-point, corrected for their size, and set against HSE06's band edges", "program": "VASP 6.6.1, with our DFT code for the band edges and the permittivity, and pydefect 0.10.1 for the correction", "known_error": "Where two crystals' limits differed by 0.75 eV or more, the one with the lower value had reached the higher measured carrier density in 26 of 26 p-type pairs, mostly against three oxides, and 36 of 47 n-type ones, and in wide gaps the limits can be too hopeful by 0.7 eV or more."}, "notes": ["A limit is the Fermi level at which the first of these native defects costs nothing, and says nothing of whether a dopant dissolves or is shallow. The growth may be as rich in F as the element is at 0 K, and isn't limited by the hot gas.", "Aligned by the mean electrostatic potential, HSE06's valence-band top lies 0.81 eV below r²SCAN's, and its conduction-band bottom 0.40 eV above r²SCAN's, whose gap is 5.53 eV with the supercell's settings. HSE06 can make a gap this wide too narrow, and both limits too hopeful. In our tests the limits were up to 0.7 eV too hopeful in main-group oxides and nitrides, and the gaps fell shortest in salts, while those of titanates and a tantalate were about right. The chemical potentials are bounded by the crystal's competing phases, calculated in our DFT code with r²SCAN at 0 K, and by O₂ at 1000 K and 1 bar, with free energies from CODATA and the NIST-JANAF tables. Any lower form of its own formula is ignored.", "The remaining notes are on the crystal's structure and ground state.", "The gap in r²SCAN is typically 20 to 30% too narrow, by our tests."], "structure": {"cell": {"a": 7.276, "b": 10.495, "c": 10.018, "beta": 89.93}, "sites": [["Na", "4e", 0.1139, 0.0743, 0.1182], ["Na", "4e", 0.3721, 0.5648, 0.3781], ["Ca", "4e", 0.1278, 0.7017, 0.1076], ["Zr", "4e", 0.3735, 0.197, 0.3892], ["Si", "4e", 0.097, 0.1193, 0.6697], ["Si", "4e", 0.3457, 0.6203, 0.8345], ["O", "4e", 0.1253, 0.6507, 0.8382], ["O", "4e", 0.1343, 0.5194, 0.226], ["O", "4e", 0.1625, 0.143, 0.5156], ["O", "4e", 0.1666, 0.2363, 0.7648], ["O", "4e", 0.381, 0.0245, 0.2861], ["O", "4e", 0.4126, 0.6464, 0.9859], ["O", "4e", 0.4221, 0.7285, 0.7333], ["F", "4e", 0.1331, 0.611, 0.5168], ["F", "4e", 0.3742, 0.1267, 0.9879]], "relaxed_in": "r²SCAN", "starting_structure": "a measured one from the Crystallography Open Database"}, "values": {"host_band_gap_eV": 6.73, "p_type_limit_above_valence_band_eV": 2.48, "n_type_limit_below_conduction_band_eV": null, "growth_for_these_limits": "the best for each doping"}, "ground_state": {"method": "r²SCAN", "program": "our DFT code", "energy_above_hull_meV_per_atom": 0, "magnetic_order": "none"}, "notes_on_the_results": {"notes": ["The limits are from vacancies of Na, Ca, Zr, Si, O and F; the vacancy of a whole Si₂O₇ ion; interstitial Na, Ca, Zr, Si, O and F; the antisites F on O, F on Na, F on Ca, F on Zr, F on Si, O on Na, O on Ca, O on Zr, O on Si, Na on F, Na on O, Ca on F, Ca on O, Ca on Na, Zr on F, Zr on O, Zr on Na, Zr on Ca, Si on F, Si on O, Si on Na, Si on Ca, O on F, Na on Ca, Na on Zr and Ca on Zr. Of the sites of O, only three were calculated. Net charges are in brackets, with any spin. With its electrons paired, each is taken at its usual charges, or, if it has none, at growing charges of both signs, up to one that is too great for it, and beyond 4 only as far as its ions' full charges lead. Unpaired electrons are tried where one of those states has a level for them. A listed state needn't be the defect's stable one anywhere in the gap, and at a high charge may include carriers that the host traps beside it. No molecular ion was calculated as an interstitial. The supercell has 120 atoms, and its images lie 12.4 Å apart. There, at one mean-value k-point, away from Γ, VASP relaxed 373 defect structures with PBEsol, and then, with r²SCAN, each defect's best at each charge that it held. A relaxation stops, often at its first step in the second functional, once it is predicted to gain under 4 meV more in the first or 8 meV in the second, and that gain is counted. One that runs out of steps may have up to 50 meV left. The size correction (after Kumagai and Oba) uses a static permittivity of 7.4 to 13.1 by axis.", "p-type limit: 2.48 eV, counted from the valence-band top into the gap. With the Fermi level there, Ca on Na (+) costs nothing. This is in the growth that favours p-type doping most, with chemical potentials, counted from the elements at 0 K, of −2.66 eV for Na, −6.27 eV for Ca, −9.23 eV for Zr, −6.90 eV for Si, −1.10 eV for O and −3.25 eV for F, in equilibrium with O₂ gas at 1000 K and 1 bar, solid Na₂ZrSi₂O₇ from the Materials Project, solid NaF from the Materials Project, solid ZrSiO₄ from the Materials Project and solid Na₂ZrSi₄O₁₁ from the Materials Project.", "In that growth, with the Fermi level at the valence-band top, the formation energies, in the order in which the donors would pin it, are −2.48 eV for Ca on Na (+), −1.84 eV for F on O (+), −3.60 eV for Zr on Ca (2+), −1.72 eV for the F vacancy (+), −4.86 eV for Zr on Na (3+), −3.01 eV for interstitial Ca (2+), −4.27 eV for Ca on F (3+), −2.71 eV for the O vacancy (2+), −1.30 eV for interstitial Na (+), −3.59 eV for Si on Na (3+), −3.26 eV for Na on O (3+), −2.13 eV for Na on F (2+), −3.74 eV for interstitial Si (4+), −3.07 eV for Ca on O (4+), −2.93 eV for interstitial Zr (4+), −1.41 eV for Si on Ca (2+), −3.91 eV for Si on O (6+), −2.92 eV for Si on F (5+), −3.32 eV for the Si₂O₇ vacancy (6+), −2.31 eV for Zr on F (5+), −0.78 eV for Zr on Na (2+, spin 1/2), −2.12 eV for Zr on O (6+), −0.61 eV for Zr on O (5+, spin 1/2), −0.36 eV for Si on O (5+, spin 1/2), −0.24 eV for Si on F (4+, spin 1/2), −0.14 eV for Zr on F (4+, spin 1/2), −0.14 eV for the Si₂O₇ vacancy (5+, spin 1/2), −0.06 eV for interstitial Zr (3+, spin 1/2), 0.48 eV for interstitial Si (3+, spin 1/2), 0.65 eV for Si on O (4+), 0.89 eV for Ca on O (3+, spin 1/2), 0.96 eV for Si on F (3+), 2.00 eV for Zr on O (4+), 1.12 eV for Na on O (2+, spin 1/2), 1.17 eV for Si on Na (2+, spin 1/2), 0.77 eV for Zr on Ca (+, spin 1/2), 1.71 eV for Ca on F (2+, spin 1/2), 3.77 eV for Zr on F (3+), 3.95 eV for Si on O (3+, spin 1/2), 4.69 eV for Zr on O (3+, spin 1/2), 3.86 eV for Ca on O (2+), 2.07 eV for interstitial F (+), 6.35 eV for O on Si (3+, spin 3/2), 2.29 eV for Na on F (+, spin 1/2), 4.78 eV for Si on F (2+, spin 1/2), 2.84 eV for interstitial Ca (+, spin 1/2), 5.79 eV for O on Si (2+, spin 1), 3.40 eV for Si on Ca (+, spin 1/2), 7.07 eV for Si on O (2+), 7.10 eV for Zr on F (2+, spin 1/2), 3.77 eV for O on Na (+), 3.85 eV for Na on O (+), 8.28 eV for Zr on O (2+), 6.14 eV for O on Ca (+, spin 1/2), 6.91 eV for O on Si (+, spin 1/2), 6.96 eV for Ca on F (+), 8.76 eV for Ca on O (+, spin 1/2), 9.02 eV for F on Si (+, spin 1), 9.33 eV for Si on F (+), 9.41 eV for O on Zr (+, spin 3/2), 11.02 eV for Si on O (+, spin 1/2), 11.52 eV for Zr on F (+) and 12.48 eV for Zr on O (+, spin 1/2). Where a defect costs more at a greater charge, by these energies it never takes that charge with the Fermi level in the gap. For a lower form of Si on O (4+) there is only a rough estimate from PBEsol, by which it would pin the Fermi level later. Ca on Na (+) has 3 F at 2.21 to 2.31 Å and 3 O at 2.38 to 2.50 Å, where Na had 3 F at 2.20 to 2.36 Å and 3 O at 2.46 to 2.62 Å.", "n-type limit: not settled, since a calculation gave no energy for interstitial O (2−), which might pin first. The structures that did settle put it at 1.60 eV or more, counted from the conduction-band bottom into the gap. With the Fermi level at that value, Na on Ca (−) costs nothing. This is with chemical potentials, counted from the elements at 0 K, of −0.80 eV for Na, −2.45 eV for Ca, −1.94 eV for Zr, −0.02 eV for Si, −4.64 eV for O and −5.14 eV for F, in equilibrium with solid CaF₂ from the Materials Project, solid ZrSiO₄ from the Materials Project, solid ZrO₂ from the Materials Project, solid ZrSi from the Materials Project and solid Ca₄Si₂O₇F₂ from the Materials Project.", "In that growth, with the Fermi level at the conduction-band bottom, the formation energies, in the order in which the acceptors would pin it, are −1.60 eV for Na on Ca (−), −1.18 eV for O on F (−), −2.25 eV for Ca on Zr (2−), −1.47 eV for the Ca vacancy (2−), −2.16 eV for F on Ca (3−), −0.71 eV for the Na vacancy (−), −1.94 eV for Na on Zr (3−), −1.59 eV for O on Ca (4−), −0.77 eV for F on Na (2−), −0.36 eV for interstitial F (−), −0.95 eV for the Si vacancy (4−), −0.49 eV for O on Na (3−), −0.45 eV for F on Si (5−), 0.10 eV for F on Zr (5−), 0.24 eV for the Zr vacancy (4−), 0.59 eV for O on Si (6−), 1.49 eV for Si on O (4−), 0.87 eV for Si on O (2−), 1.58 eV for Si on O (3−, spin 1/2), 2.63 eV for O on Si (5−, spin 1/2), 1.73 eV for Si on F (3−), 2.40 eV for F on Si (4−, spin 1/2), 1.82 eV for O on Ca (3−, spin 1/2), 2.49 eV for F on Zr (4−, spin 1/2), 3.95 eV for O on Zr (5−, spin 1/2), 2.51 eV for the Si vacancy (3−, spin 1/2), 4.07 eV for O on Si (4−), 3.16 eV for Na on O (3−), 2.17 eV for O on Na (2−, spin 1/2), 1.17 eV for the F vacancy (−), 2.48 eV for F on Ca (2−, spin 1/2), 2.58 eV for Na on Zr (2−, spin 1/2), 2.64 eV for Si on F (2−, spin 1/2), 4.05 eV for the Zr vacancy (3−, spin 1/2), 5.45 eV for Zr on O (4−), 5.46 eV for Ca on O (4−), 2.84 eV for Na on O (2−, spin 1/2), 5.70 eV for O on Zr (4−), 5.06 eV for Ca on O (3−, spin 1/2), 5.21 eV for Zr on O (3−, spin 1/2), 7.61 eV for Zr on F (4−, spin 1/2), 5.92 eV for F on Si (3−), 6.61 eV for Ca on F (3−), 6.74 eV for Zr on F (3−), 6.75 eV for O on Si (3−, spin 1/2), 4.51 eV for O on Ca (2−), 5.42 eV for Ca on O (2−), 5.43 eV for Zr on O (2−), 8.42 eV for F on Zr (3−), 2.83 eV for Si on O (−, spin 1/2), 2.91 eV for Ca on Zr (−, spin 1/2), 9.14 eV for O on Zr (3−, spin 1/2), 3.19 eV for Na on O (−, spin 1), 6.70 eV for Zr on F (2−, spin 1/2), 3.39 eV for Si on F (−), 3.75 eV for Na on F (−, spin 1/2), 4.24 eV for F on Na (−, spin 1/2), 9.94 eV for F on Si (2−, spin 1/2), 9.96 eV for O on Si (2−), 5.31 eV for O on Na (−), 6.08 eV for Zr on O (−, spin 1/2), 12.58 eV for O on Zr (2−), 6.61 eV for Ca on O (−, spin 1/2), 6.78 eV for Ca on F (−), 7.07 eV for Zr on F (−, spin 1), 7.48 eV for F on Ca (−), 8.32 eV for O on Ca (−, spin 1/2), 13.27 eV for O on Si (−, spin 1/2), 14.42 eV for F on Si (−, spin 1) and 17.73 eV for F on Zr (−). Where a defect costs more at a greater charge, by these energies it never takes that charge with the Fermi level in the gap. For the Ca vacancy (−), a lower form of F on Zr (−), F on Zr (2−), a lower form of F on Si (5−), O on Zr (6−), O on Zr (−) and a lower form of O on Si (6−) there is only a rough estimate from PBEsol, by which each would pin the Fermi level later. Na on Ca (−) has 1 F at 2.17 Å and 5 O at 2.27 to 2.69 Å, where Ca had 1 F at 2.17 Å and 5 O at 2.25 to 2.59 Å.", "F on Na (2+), F on Na (+), F on Ca (+), F on Zr (+), F on Si (3+), F on Si (2+), O on Na (3+), O on Na (2+), O on Ca (2+), O on Zr (2+), O on Si (4+), Na on F (4+) and Na on F (3+) are left out, since each doesn't hold that charge here, and takes electrons from the valence band or from distant atoms. F on Na (4−), F on Na (3−), Na on F (2−), Ca on F (2−) and Ca on F (4−) are left out, since each doesn't hold that charge here, and gives electrons to the conduction band or to distant atoms. Whether a defect holds a charge was tested only in PBEsol or r²SCAN, so a state that is left out might be held with the Fermi level between r²SCAN's band edge and HSE06's. One of the runs for each of F on Na (2−), F on Si (−, spin 1), F on Si (3−), O on Na (3−), O on Ca (4−) and O on Zr (6−) gave no usable energy, so a cheaper form may have been missed. A hole or an electron in a wide orbital that is made of a band's own states is taken to move with that band's edge from r²SCAN to HSE06. The formation energies above include that change, which is 0.81 eV for O on Ca (+, spin 1/2), 0.81 eV for O on Si (3+, spin 3/2) and 0.40 eV for Zr on F (4−, spin 1/2)."]}, "run_times": {"this_property": ["Our DFT code, r²SCAN single point (60 atoms, 16 k-points): 8 s on 16 vCPUs (AMD EPYC).", "Our DFT code, HSE06 single point with band energies (60 atoms, 12 k-points, bands at 3 k-points): 5.2 min on 32 vCPUs (Intel Xeon).", "Our DFT code, r²SCAN single point with band energies (60 atoms, 36 k-points, bands at 4 k-points): 39 s on 16 vCPUs (Intel Xeon).", "Our DFT code, r²SCAN DFPT Γ-point phonons, permittivity and Born charges with their ground state (60 atoms, 16 k-points, further k-points of its own for the field's response): 7.2 min on 16 vCPUs (Intel Xeon).", "pydefect, finite-size charge corrections, 507 runs: 1 to 4 s each on 4 vCPUs, summing to 20 min.", "Its runs, timed or not, include those on the perfect crystal, and any on an element, but not those behind its hull of competing phases."]}}